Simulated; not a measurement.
{"formula": "Y2O3", "space_group": "C2/m", "property": "phonon spectrum", "method": {"name": "harmonic phonons by finite displacements in r²SCAN", "program": "The DFT code for the forces and phonopy 4.13 for the interpolation, with our own scripts for the force constants and sums", "known_error": "In our tests of r²SCAN on insulators without moments, the highest optical frequency at Γ, without any longitudinal shift, was typically 1.3% from the measured one (91 crystals) and the entropy at 298 K 1.2% (62), with nine in ten within about 6 and 4%, but one soft polar mode was 30% too low."}, "notes": ["The force constants are from frozen waves at 14 distinct wavevectors, on a superlattice that is at least 13 Å across.", "The LO–TO splitting is from Born charges and ε∞ found by perturbation theory with r²SCAN.", "The optical frequencies at Γ are without the shift of the longitudinal modes.", "The sums over the modes are given whether or not the crystal survives to each temperature, and leave out anharmonicity and thermal expansion.", "An instability between the calculated wavevectors could be missed, as could a weak one to a uniform strain.", "The Debye temperature is that of a Debye spectrum with the same mean frequency, and can lie far from the usual one, which rests on the sound waves.", "The dispersion's lines are in the reciprocal axes of the conventional cell, and run from Γ up to the wave that doubles the primitive cell. A point with * is interpolated, which is least sure for the lowest branches, and can make a real mode imaginary. At ζ = 0 the longitudinal modes have their shift for that direction.", "Wavevectors q are in the reciprocal axes of the conventional cell.", "The remaining notes are on the crystal's structure and ground state.", "A real form can lie above another if it is made at high pressure or temperature. DFT can also misrank two forms, as r²SCAN puts rutile above anatase, and hcp Co above bcc.", "The gap in r²SCAN is typically 20 to 30% too narrow, by our tests."], "caution": "The crystal's structure or ground state is in some doubt; see the notes after the results.", "values": {"has_imaginary_modes": false, "highest_frequency_cm-1": 644, "optical_frequencies_at_gamma_cm-1": [92, 94, 95, 115, 131, 134, 137, 148, 155, 159, 163, 198, 208, 226, 254, 264, 277, 280, 289, 299, 303, 304, 305, 318, 367, 379, 396, 401, 405, 416, 428, 432, 440, 441, 470, 474, 501, 530, 564, 602, 604, 612], "highest_longitudinal_frequency_at_gamma_cm-1": 644, "frequencies_at_zone_boundary_cm-1": {"q = (0, 0, 1/2)": [51, 52, 65, 75, 112, 124, 130, 131, 137, 138, 143, 148, 150, 172, 175, 181, 215, 263, 265, 282, 293, 294, 303, 316, 319, 330, 360, 366, 379, 398, 402, 405, 431, 438, 440, 442, 464, 471, 482, 517, 566, 585, 608, 622, 632], "q = (1/2, 1/2, 1/2)": [70, 95, 119, 120, 125, 139, 153, 153, 179, 188, 198, 206, 216, 232, 234, 249, 254, 265, 268, 273, 279, 298, 303, 312, 328, 332, 350, 353, 386, 388, 396, 401, 413, 420, 434, 437, 478, 483, 487, 535, 536, 545, 555, 579, 587], "q = (1, 0, 0)": [74, 87, 89, 89, 98, 106, 106, 120, 128, 130, 143, 157, 159, 166, 219, 222, 254, 258, 260, 264, 266, 295, 296, 296, 315, 319, 348, 362, 375, 389, 408, 424, 432, 432, 438, 441, 446, 480, 483, 540, 564, 578, 600, 623, 629], "q = (1/2, 1/2, 0)": [75, 90, 106, 133, 139, 139, 144, 159, 170, 170, 194, 195, 230, 232, 240, 250, 252, 254, 268, 281, 282, 291, 311, 315, 319, 330, 354, 367, 385, 388, 394, 405, 405, 426, 436, 444, 477, 478, 482, 525, 529, 554, 556, 578, 593], "q = (1, 0, 1/2)": [83, 86, 89, 97, 100, 101, 102, 112, 132, 146, 146, 148, 152, 186, 194, 210, 215, 255, 262, 277, 277, 294, 306, 309, 326, 343, 350, 364, 386, 389, 409, 420, 429, 431, 440, 444, 451, 452, 509, 536, 549, 578, 596, 616, 635]}, "dispersion_cm-1": {"(ζ, 0, 0)": {"ζ = 0": [0, 0, 0, 92, 94, 105, 115, 131, 134, 139, 148, 155, 163, 172, 198, 226, 239, 258, 264, 280, 289, 293, 303, 304, 305, 306, 320, 367, 396, 401, 405, 414, 428, 432, 440, 441, 458, 470, 501, 529, 551, 602, 604, 612, 628], "ζ = 1/2": [42, 50, 75, 93, 99, 100, 115, 120, 130, 133, 146, 151, 157, 183, 215, 221, 239, 252, 265, 276, 283, 293, 295, 298, 314, 318, 326, 365, 389, 394, 408, 420, 430, 434, 438, 444, 446, 477, 492, 534, 557, 589, 602, 619, 628], "ζ = 1": [74, 87, 89, 89, 98, 106, 106, 120, 128, 130, 143, 157, 159, 166, 219, 222, 254, 258, 260, 264, 266, 295, 296, 296, 315, 319, 348, 362, 375, 389, 408, 424, 432, 432, 438, 441, 446, 480, 483, 540, 564, 578, 600, 623, 629]}, "(0, ζ, 0)": {"ζ = 0": [0, 0, 0, 92, 95, 97, 115, 131, 134, 137, 148, 155, 159, 163, 198, 208, 226, 254, 277, 280, 289, 297, 299, 303, 305, 317, 350, 379, 384, 396, 401, 416, 427, 428, 432, 440, 470, 474, 501, 530, 563, 602, 604, 612, 615], "ζ = 1/2": [74, 93, 116, 128, 133, 137, 143, 162, 164, 182, 185, 198, 229, 236, 238, 250, 253, 259, 261, 279, 286, 298, 298, 317, 321, 334, 349, 365, 386, 388, 397, 404, 408, 422, 435, 445, 479, 480, 488, 508, 543, 549, 557, 578, 593], "ζ = 1": [74, 87, 89, 89, 98, 106, 106, 120, 128, 130, 143, 157, 159, 166, 219, 222, 254, 258, 260, 264, 266, 295, 296, 296, 315, 319, 348, 362, 375, 389, 408, 424, 432, 432, 438, 441, 446, 480, 483, 540, 564, 578, 600, 623, 629]}, "(0, 0, ζ)": {"ζ = 0": [0, 0, 0, 92, 94, 103, 115, 131, 134, 138, 148, 155, 163, 169, 198, 208, 226, 261, 264, 279, 280, 289, 303, 304, 305, 317, 367, 370, 396, 401, 405, 408, 428, 432, 440, 441, 464, 470, 501, 501, 563, 598, 604, 612, 637], "ζ = 1/4*": [26, 36, 73, 75, 95, 106, 122, 130, 132, 134, 150, 153, 163, 173, 186, 203, 213, 262, 264, 281, 283, 297, 302, 308, 313, 323, 364, 367, 395, 397, 402, 405, 429, 438, 440, 440, 464, 470, 490, 511, 566, 588, 610, 615, 635], "ζ = 1/2": [51, 52, 65, 75, 112, 124, 130, 131, 137, 138, 143, 148, 150, 172, 175, 181, 215, 263, 265, 282, 293, 294, 303, 316, 319, 330, 360, 366, 379, 398, 402, 405, 431, 438, 440, 442, 464, 471, 482, 517, 566, 585, 608, 622, 632]}}, "density_of_states": {"bin_width_cm-1": 40, "percent_of_modes": [0, 3, 7, 11, 7, 7, 9, 10, 6, 7, 10, 6, 4, 4, 6, 3, 0]}, "mean_frequency_cm-1": 314, "mean_frequency_by_element_cm-1": {"Y": 193, "O": 395}, "debye_temperature_of_the_mean_frequency_K": 603, "widest_gap_cm-1": 0, "zero_point_energy_meV_per_atom": 58.5, "vibrational_free_energy_meV_per_atom": {"50 K": 58, "100 K": 57, "200 K": 47, "298 K": 30, "600 K": -62, "1000 K": -240}, "vibrational_entropy_J_per_K_mol_atoms": {"50 K": 1.2, "100 K": 4.9, "200 K": 13.5, "298 K": 20.8, "600 K": 36.3, "1000 K": 48.6}, "isochoric_heat_capacity_J_per_K_mol_atoms": {"50 K": 2.9, "100 K": 8.4, "200 K": 16.5, "298 K": 20.2, "600 K": 23.6, "1000 K": 24.4}, "isochoric_specific_heat_at_298_K_J_per_g_K": 0.447, "mean_on_site_force_constant_N_per_m": {"Y": 246, "O": 163}, "rms_displacement_along_one_axis_at_298_K_Å": {"Y": 0.068, "O": 0.082}, "rms_displacement_along_one_axis_at_0_K_Å": {"Y": 0.035, "O": 0.057}, "rms_displacement_by_axis_at_298_K_Å": {"Y": {"a": 0.073, "b": 0.063, "c": 0.069}, "O": {"a": 0.089, "b": 0.078, "c": 0.081}}}, "measured": ["Measured on Y2O3 (cubic, Ia-3): Debye temperature 465 K (single crystal).", "Measured on Y2O3 (Ia-3): heat capacity 102 J/(mol K) (298.15 K, evaluated compilation).", "Measured on Y2O3 (bixbyite, Ia-3): heat capacity 102 J/(mol K) (300 K).", "Measured on Y2O3 (bixbyite, Ia-3): heat capacity 20.5 J/(K·mol of atoms) (300 K).", "Measured on Y2O3 (Ia-3): highest zone-centre phonon 592 cm⁻¹ (powder, Raman).", "Measured on Y2O3 (cubic, Ia-3): standard entropy 99 J/(mol K) (298 K).", "Measured on Y2O3 (phase not stated): standard entropy 23.69 cal/(mol K) (298.15 K, includes estimated entropy below lowest measured temperature, cryogenic calorimetry)."], "structure": {"cell": {"a": 13.947, "b": 3.489, "c": 8.613, "beta": 100.2}, "sites": [["Y", "4i", 0.1353, 0, 0.4875], ["Y", "4i", 0.1906, 0, 0.137], ["Y", "4i", 0.4671, 0, 0.1866], ["O", "2a", 0, 0, 0], ["O", "4i", 0.0291, 0, 0.6569], ["O", "4i", 0.2934, 0, 0.3767], ["O", "4i", 0.3254, 0, 0.0302], ["O", "4i", 0.3724, 0, 0.7177]], "relaxed_in": "r²SCAN", "starting_structure": "a calculated one from the Materials Project"}, "ground_state": {"method": "r²SCAN", "program": "dft", "energy_above_hull_meV_per_atom": 34, "magnetic_order": "none"}, "notes_on_the_results": {"notes": ["The zone's boundary is listed only where a wave doubles the cell. The softest mode there has 85% of its kinetic energy on Y and 15% on O, and moves the atoms mostly along b. Y moves furthest.", "The spectrum has no gap wider than 6 cm⁻¹.", "The remaining notes are on the crystal's structure and ground state.", "The crystal lies 34 meV per atom above another structure of this formula, a measured one (COD 1513300) in space group Ia-3."]}, "run_times": {"this_property": ["r²SCAN single point, 35 runs (15 atoms, 96 k-points): 16 to 27 s each on 4 vCPUs (AMD EPYC), summing to 14 min.", "r²SCAN single point, 244 runs: from 12 s (30 atoms, 48 k-points) to 39 s (60 atoms, 24 k-points) on 16 vCPUs (AMD EPYC), summing to 94 min.", "r²SCAN DFPT permittivity and Born charges with their ground state (15 atoms, 60 k-points, further k-points of its own for the field's response): 17 s on 4 vCPUs (AMD EPYC).", "phonopy, phonon spectrum and thermal properties from given force constants (15 atoms): 7 s on 4 vCPUs (AMD EPYC).", "phonopy, phonon density of states from given force constants (15 atoms): 4 s on 4 vCPUs (AMD EPYC).", "phonopy, phonon dispersion from given force constants (15 atoms): 2 s on 4 vCPUs (AMD EPYC).", "Together these used 26 vCPU-hours."]}}